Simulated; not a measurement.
{"material": "amorphous SiO₂/largely crystalline HfO₂ with an oxide layer of 75% Nb and 25% La", "family": "dipole layers between amorphous silica and largely crystalline hafnia", "design": {"dopant": "Nb", "codopant": "La", "share": 25}, "added_cations_1e14_per_cm2": {"La": 1.81, "Nb": 5.44}, "method": "Learned potentials made this structure. NEP89 quenched the two films, and PET-MAD relaxed them, and then, with every mass set to 25 u, melted the middle of the stack at 5000 K, held it at 3200 K for 4.5 ps, cooled it to 1400 K in 9 ps and then to 100 K, and relaxed it. r²SCAN at 500 eV (PAW, Γ point, dipole correction) then relaxed it for up to 12 steps, towards 0.12 eV/Å. Atoms tagged 0 stayed where the potentials put them, and those tagged 2 moved as one body. The undoped stacks' and crystalline oxides' values were calculated beforehand in the DFT code, with the same PAW files. A threshold shift is the vacuum step of a blank, which is the same stack with a layer of HfO₂, less this stack's.", "check_against_measurements": "This method missed its check: for six elements, differences between mean shifts were 0.32 V off, where 0.25 was allowed and predicting no change gives 0.44. That supports a large change's direction, and not its size. The other quantities are unchecked. No measured shift was compared for Nb.", "limits": "There is no silicon channel, gate metal or fixed charge, and the layer was put at the interface by hand. The potentials have no explicit long-range electrostatics. PET-MAD's energies favour large dipoles more than r²SCAN's do, so it probably exaggerates differences between layers. The slab's free faces can set its gap. The melt's height is fixed by an assumed volume for each oxide, which the added thickness mostly repeats.", "note": "This is one small glass. Its step scatters from glass to glass by 0.6 to 1.2 V, depending on the layer, so only the mean of many is a prediction. A state's shares are as the DFT code divides it among the atoms, and another division would give other shares.", "zero_of_the_shifts": "The blank only adds HfO₂ to HfO₂, which should shift nothing, yet its vacuum step lies 0.26 ± 0.05 V from that of the stack with no layer, for an unknown cause. So the zero of these shifts is unsure by about that much, and those from the blank were mostly more negative than the measured ones. This layer's mean shift is negative from the blank and positive from the stack with no layer, so the calculation doesn't show which way it moves a threshold.", "threshold_shift_of_all_cells_V": {"mean": -0.256, "standard_error": 0.071, "cells": 127, "mean_from_the_stack_with_no_layer": 0.009}, "r2SCAN": {"vacuum_step_hafnia_less_silica_eV": -1.212, "slab_gap_eV": 3.476, "highest_filled_state_shares": {"O": 0.95, "Si": 0.02, "Hf": 0.01, "Nb": 0.02, "La": 0.0}, "lowest_empty_state_shares": {"O": 0.3, "Si": 0.0, "Hf": 0.04, "Nb": 0.65, "La": 0.01}, "threshold_shift_V": -0.61, "largest_force_left_eV_per_angstrom": 0.066, "dopants": {"La": {"effective_coordination_number": 5.5, "oxygen_bond_angstrom": 2.396, "share_of_its_oxygens_on_Si": 0.8, "share_of_its_oxygens_on_Hf": 0.0}, "Nb": {"effective_coordination_number": 4.5, "oxygen_bond_angstrom": 1.916, "share_of_its_oxygens_on_Si": 0.31, "share_of_its_oxygens_on_Hf": 0.46}}, "Si_O_Si_bridges": 42, "oxygens_on_one_Si": 12, "O_O_bonds": 0}, "structure_from_the_learned_potentials": {"cell_angstrom": [10.5, 10.5, 30.0], "elements": "O O Si O O O O O O Si Si Si Si O O Si O Si O O O Si Si O O Si O O Si O O O O Si O Si Si O O Si O O O O O O O O Si O O O Si O O O O Si Si Si Si O Si Si O O O O O Si O O Hf O O Hf O Hf Hf O O O Hf Hf O O Hf O Hf O Hf O O O Hf O Hf O O O O O Hf O O O O O O O O O O O O O O O O Hf O O Hf Hf O O O Hf O O Hf Hf O O O Hf O O Hf Hf O Hf Hf Hf Nb Nb O O Nb Nb O La O O O O O O Nb O Nb La O O O O O O O O", "tags": "11001001010010001110111011101010100111100110100101100101011000010011101021212121212121112222221211111221222211121111211111121122221122221221212211111111111111111111111111", "positions_angstrom": [[0.228, 8.534, 12.295], [4.678, 8.435, 10.175], [0.344, 5.976, 6.379], [9.718, 9.804, 5.568], [4.427, 2.274, 10.716], [4.152, 6.838, 8.066], [7.251, 0.693, 5.452], [8.291, 4.463, 11.362], [0.529, 8.757, 7.686], [5.357, 7.686, 11.502], [0.458, 9.596, 9.058], [3.5, 6.407, 6.639], [4.934, 5.07, 12.252], [6.832, 5.11, 6.929], [0.654, 3.058, 8.111], [5.507, 4.121, 6.798], [7.036, 10.255, 9.885], [9.358, 8.406, 11.364], [7.774, 5.71, 9.203], [6.113, 8.684, 8.072], [1.384, 2.526, 10.58], [5.421, 3.31, 9.864], [7.965, 5.937, 10.769], [4.323, 5.068, 6.182], [4.102, 4.57, 15.989], [1.367, 9.636, 11.752], [4.343, 6.557, 11.999], [5.189, 3.599, 8.306], [0.384, 2.116, 9.379], [5.562, 2.706, 5.926], [5.412, 4.665, 10.71], [8.28, 10.356, 7.655], [5.137, 1.978, 13.198], [6.818, 10.139, 8.338], [4.544, 0.043, 5.536], [1.14, 2.038, 12.117], [1.139, 1.289, 16.392], [6.751, 6.9, 11.202], [9.673, 9.16, 9.957], [5.759, 1.071, 6.089], [3.595, 9.379, 7.686], [0.294, 3.054, 13.04], [6.884, 2.626, 9.993], [9.48, 6.137, 7.309], [7.086, 4.135, 16.17], [8.721, 3.647, 7.659], [3.735, 7.748, 5.677], [1.687, 9.366, 10.188], [0.486, 8.895, 6.052], [9.427, 2.34, 10.02], [9.27, 6.825, 11.093], [1.92, 6.02, 6.857], [4.563, 8.34, 8.49], [8.002, 2.024, 12.228], [1.916, 9.595, 5.607], [3.625, 4.123, 12.507], [0.292, 7.362, 5.483], [0.374, 3.795, 14.529], [3.943, 2.56, 12.316], [8.717, 0.44, 6.184], [3.476, 9.358, 6.058], [0.119, 4.393, 5.9], [10.071, 3.192, 6.894], [8.206, 2.899, 10.907], [9.642, 1.796, 6.182], [0.574, 0.648, 8.682], [2.287, 9.437, 13.042], [0.511, 0.535, 11.971], [1.424, 0.013, 15.409], [8.234, 5.179, 7.796], [8.268, 9.078, 12.299], [5.866, 0.78, 7.685], [6.611, 5.927, 23.022], [8.329, 5.731, 19.089], [4.862, 7.041, 22.73], [6.634, 7.038, 19.13], [6.61, 4.554, 24.494], [4.962, 4.298, 20.426], [1.364, 3.264, 24.122], [4.929, 5.623, 18.825], [3.113, 4.555, 24.492], [4.878, 8.173, 18.914], [8.362, 8.514, 24.117], [10.113, 1.674, 19.304], [1.365, 9.769, 22.535], [10.113, 3.137, 20.757], [8.373, 4.246, 20.437], [10.083, 0.373, 20.918], [3.111, 5.927, 23.019], [3.112, 9.804, 24.494], [10.112, 0.681, 23.017], [10.112, 4.557, 24.494], [3.112, 2.114, 24.548], [6.612, 7.364, 24.546], [1.314, 9.382, 20.481], [1.364, 4.518, 22.538], [10.147, 6.82, 19.067], [10.171, 5.641, 20.847], [6.531, 5.705, 20.857], [9.357, 4.335, 14.901], [8.472, 0.319, 18.966], [8.36, 4.519, 22.539], [8.362, 3.263, 24.121], [1.365, 0.334, 19.12], [10.112, 2.116, 24.546], [3.111, 7.363, 24.544], [4.862, 1.792, 22.731], [10.112, 7.366, 24.545], [2.558, 1.466, 17.19], [1.319, 5.598, 18.917], [3.147, 5.605, 20.816], [8.36, 9.768, 22.534], [10.011, 8.292, 20.577], [8.273, 8.374, 18.538], [9.656, 6.485, 16.95], [3.106, 0.416, 20.864], [8.362, 7.043, 22.73], [1.315, 8.094, 18.867], [3.322, 3.06, 20.239], [6.725, 1.658, 18.958], [3.104, 8.406, 20.667], [6.61, 0.418, 20.744], [8.424, 10.065, 16.996], [6.612, 0.678, 23.021], [7.097, 8.931, 15.964], [1.289, 2.806, 18.942], [10.111, 9.807, 24.487], [1.363, 8.514, 24.118], [4.862, 9.765, 22.536], [1.364, 1.795, 22.731], [8.354, 9.473, 20.46], [1.366, 4.274, 20.399], [4.863, 4.516, 22.536], [6.613, 2.114, 24.547], [6.613, 9.805, 24.492], [4.863, 8.511, 24.12], [5.44, 3.21, 18.266], [8.362, 1.794, 22.73], [3.112, 0.678, 23.022], [3.056, 6.986, 19.133], [1.362, 7.044, 22.729], [4.856, 9.595, 20.389], [10.111, 5.929, 23.022], [4.863, 3.263, 24.119], [7.361, 8.93, 14.134], [2.815, 6.14, 15.459], [1.468, 4.952, 14.593], [2.611, 1.756, 12.702], [0.784, 9.102, 14.399], [2.921, 1.499, 19.103], [0.811, 2.611, 15.545], [6.234, 0.386, 11.749], [6.074, 4.701, 13.304], [1.3, 7.607, 15.172], [10.233, 0.894, 17.175], [8.448, 2.851, 18.882], [6.584, 3.116, 20.57], [5.745, 8.704, 12.74], [5.522, 4.703, 17.101], [9.432, 9.388, 14.95], [8.345, 5.809, 15.9], [7.083, 2.815, 14.222], [3.982, 6.916, 14.488], [7.142, 1.014, 17.012], [8.068, 6.925, 14.495], [6.658, 8.39, 20.668], [6.688, 6.357, 17.054], [3.105, 6.836, 17.15], [4.723, 0.687, 18.947], [7.098, 0.217, 14.042]]}, "structure_after_r2SCAN": {"cell_angstrom": [10.5, 10.5, 30.0], "elements": "O O Si O O O O O O Si Si Si Si O O Si O Si O O O Si Si O O Si O O Si O O O O Si O Si Si O O Si O O O O O O O O Si O O O Si O O O O Si Si Si Si O Si Si O O O O O Si O O Hf O O Hf O Hf Hf O O O Hf Hf O O Hf O Hf O Hf O O O Hf O Hf O O O O O Hf O O O O O O O O O O O O O O O O Hf O O Hf Hf O O O Hf O O Hf Hf O O O Hf O O Hf Hf O Hf Hf Hf Nb Nb O O Nb Nb O La O O O O O O Nb O Nb La O O O O O O O O", "tags": "11001001010010001110111011101010100111100110100101100101011000010011101021212121212121112222221211111221222211121111211111121122221122221221212211111111111111111111111111", "positions_angstrom": [[0.148, 8.533, 12.287], [4.657, 8.448, 10.168], [0.344, 5.976, 6.379], [9.718, 9.804, 5.568], [4.35, 2.258, 10.674], [4.152, 6.838, 8.066], [7.251, 0.693, 5.452], [8.249, 4.429, 11.348], [0.529, 8.757, 7.686], [5.313, 7.656, 11.479], [0.458, 9.596, 9.058], [3.5, 6.407, 6.639], [4.88, 5.051, 12.244], [6.832, 5.11, 6.929], [0.654, 3.058, 8.111], [5.507, 4.121, 6.798], [7.048, 10.248, 9.88], [9.292, 8.402, 11.338], [7.768, 5.702, 9.2], [6.113, 8.684, 8.072], [1.345, 2.528, 10.576], [5.386, 3.284, 9.86], [7.926, 5.91, 10.772], [4.323, 5.068, 6.182], [3.935, 4.553, 15.888], [1.305, 9.619, 11.754], [4.286, 6.529, 11.942], [5.189, 3.599, 8.306], [0.356, 2.114, 9.372], [5.562, 2.706, 5.926], [5.393, 4.623, 10.724], [8.28, 10.356, 7.655], [5.073, 1.977, 13.146], [6.818, 10.139, 8.338], [4.544, 0.043, 5.536], [1.076, 2.025, 12.101], [1.001, 1.314, 16.322], [6.701, 6.872, 11.176], [9.662, 9.137, 9.935], [5.759, 1.071, 6.089], [3.595, 9.379, 7.686], [0.197, 3.037, 12.993], [6.841, 2.587, 9.987], [9.48, 6.137, 7.309], [6.921, 4.148, 16.128], [8.721, 3.647, 7.659], [3.735, 7.748, 5.677], [1.67, 9.354, 10.198], [0.486, 8.895, 6.052], [9.39, 2.319, 10.005], [9.218, 6.813, 11.108], [1.92, 6.02, 6.857], [4.563, 8.34, 8.49], [7.942, 1.986, 12.219], [1.916, 9.595, 5.607], [3.559, 4.113, 12.474], [0.292, 7.362, 5.483], [0.218, 3.803, 14.462], [3.869, 2.552, 12.276], [8.717, 0.44, 6.184], [3.476, 9.358, 6.058], [0.119, 4.393, 5.9], [10.071, 3.192, 6.894], [8.165, 2.86, 10.902], [9.642, 1.796, 6.182], [0.574, 0.648, 8.682], [2.206, 9.406, 13.051], [0.452, 0.523, 11.95], [1.29, 0.05, 15.34], [8.234, 5.179, 7.796], [8.182, 9.076, 12.25], [5.866, 0.78, 7.685], [6.466, 5.949, 22.926], [8.185, 5.777, 19.016], [4.717, 7.062, 22.635], [6.491, 7.072, 19.038], [6.465, 4.576, 24.398], [4.824, 4.325, 20.336], [1.219, 3.285, 24.026], [4.793, 5.659, 18.749], [2.968, 4.576, 24.396], [4.736, 8.213, 18.824], [8.218, 8.536, 24.022], [9.96, 1.712, 19.215], [1.22, 9.791, 22.439], [9.965, 3.171, 20.663], [8.224, 4.278, 20.344], [9.937, 0.4, 20.821], [2.966, 5.949, 22.923], [2.967, 9.826, 24.398], [9.967, 0.702, 22.922], [9.967, 4.579, 24.398], [2.967, 2.135, 24.452], [6.467, 7.385, 24.45], [1.166, 9.406, 20.385], [1.219, 4.54, 22.442], [10.015, 6.841, 18.968], [10.036, 5.67, 20.748], [6.387, 5.731, 20.769], [9.194, 4.317, 14.82], [8.317, 0.365, 18.88], [8.215, 4.54, 22.443], [8.218, 3.285, 24.025], [1.231, 0.36, 19.032], [9.967, 2.137, 24.45], [2.966, 7.385, 24.448], [4.717, 1.814, 22.635], [9.967, 7.388, 24.45], [2.418, 1.502, 17.119], [1.177, 5.614, 18.807], [3.0, 5.638, 20.722], [8.216, 9.79, 22.438], [9.862, 8.322, 20.463], [8.121, 8.42, 18.441], [9.491, 6.476, 16.87], [2.958, 0.452, 20.773], [8.217, 7.065, 22.634], [1.185, 8.118, 18.767], [3.176, 3.096, 20.154], [6.574, 1.698, 18.86], [2.964, 8.443, 20.576], [6.468, 0.451, 20.653], [8.284, 10.078, 16.921], [6.467, 0.7, 22.925], [6.966, 8.924, 15.915], [1.145, 2.832, 18.863], [9.966, 9.828, 24.391], [1.218, 8.536, 24.022], [4.717, 9.787, 22.441], [1.219, 1.817, 22.635], [8.208, 9.507, 20.365], [1.226, 4.304, 20.301], [4.718, 4.538, 22.44], [6.468, 2.135, 24.451], [6.468, 9.826, 24.397], [4.718, 8.533, 24.024], [5.273, 3.251, 18.194], [8.217, 1.816, 22.634], [2.967, 0.7, 22.926], [2.924, 7.017, 19.049], [1.217, 7.065, 22.633], [4.714, 9.624, 20.292], [9.966, 5.951, 22.926], [4.718, 3.284, 24.024], [7.272, 8.92, 14.091], [2.645, 6.144, 15.388], [1.299, 4.973, 14.52], [2.546, 1.75, 12.694], [0.668, 9.099, 14.38], [2.778, 1.533, 19.02], [0.652, 2.648, 15.509], [6.15, 0.359, 11.707], [6.0, 4.712, 13.324], [1.147, 7.628, 15.222], [10.1, 0.919, 17.11], [8.297, 2.892, 18.791], [6.44, 3.143, 20.486], [5.678, 8.664, 12.727], [5.338, 4.739, 17.01], [9.31, 9.407, 14.92], [8.18, 5.806, 15.822], [6.996, 2.756, 14.228], [3.766, 6.917, 14.372], [7.013, 1.049, 16.909], [7.944, 6.928, 14.419], [6.515, 8.42, 20.576], [6.534, 6.377, 16.962], [3.043, 6.814, 17.073], [4.58, 0.713, 18.86], [6.996, 0.206, 14.004]]}, "run_times": ["melt and quench of 2 cells with the learned potential PET-MAD, 64 runs (170 atoms): 2,543 to 5,488 s each on 4 vCPUs (AMD EPYC, Intel Xeon).", "r²SCAN relaxation, 128 runs (170 atoms): 110 to 845 s each on 16 vCPUs (AMD EPYC, Intel Xeon).", "HSE06 single point, 4 runs (170 atoms): 463 to 545 s each on 16 vCPUs (AMD EPYC)."]}